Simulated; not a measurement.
{"material": "amorphous In₆₅Zn₃₅ oxide", "family": "amorphous oxide semiconductors", "design": {"base": "Zn", "second": "In", "second_percent": 65, "third": null, "third_percent": 0, "fourth": null, "fourth_percent": 0}, "nominal_atomic_percent": {"In": 27.96, "O": 56.99, "Zn": 15.05}, "method": "One cell of this glass, which learned potentials quenched from the melt and DFT then relaxed. One cell's values scatter about the glass's. Springs kept the hot anions from pairing. So fast a quench leaves more disorder than a real glass has, and the composition may really crystallise or unmix. VASP then calculated the cells in r²SCAN+rVV10 at one k-point, without spin. A cell counts as relaxed if no force is over 0.15 eV/Å. A learned potential proposes how the ions follow a strain or a field, and directions in which it slides are pinned. That can leave one cell's modulus a fifth too high. The moduli are Voigt's averages, an upper bound. Neighbours are counted within 1.32 times the cation's usual distance to its three nearest anions, and their means are over the cations. The mean bond length averages each kind of bond's median. The formation energy is from the elements' crystals and molecules, whose runs had their own cutoff and k-meshes, with no correction. The electrons' responses are plain r²SCAN's. ε∞ is from our DFT code, by perturbation theory on a 3×3×3 mesh, with the cells as VASP had relaxed them. The ions' part of κ is VASP's, with Born charges from a finite field at one k-point. The spectrum is VASP's, of independent electrons on a 3×3×3 mesh, with the empty bands raised by HSE06's shift. Tauc's line is fitted where α is 30,000 to 200,000 per cm, and no gap is given where it ends well below the cells' lowest transitions. The index is at 633 nm, from our DFT code's ε∞, with that spectrum's dispersion.", "check_against_measurements": {"summary": "Against measurements on dense films and bulk glasses of oxides and oxynitrides, this method's mean error, and its root-mean-square error in a change, were: density 1% low and 5% (45 cases); Young's modulus 18% low and 21% (29 cases); index 1% high and 3% (34 cases); dielectric constant κ 3% low and 37% (76 cases); Tauc gap 13% low and 23% (31 cases, and 1 with no value). Over amorphous materials of all sorts, they were 1% high and 2% for 50 bond lengths, and 1% high and 13% for 53 coordination numbers. No formation energy or thermal conductivity was compared. Those cases had ε∞ from VASP's finite field at one k-point, so the index and κ with our DFT code's ε∞ haven't been compared with measurements.", "properties": {"density": {"bar": "met", "least_change_taken_as_resolved": "12%"}, "Young's modulus": {"bar": "missed, with an error in a change of 21% (23% among films), against a bar of 11% and 64% for predicting no change", "least_change_taken_as_resolved": "26%"}, "refractive index": {"bar": "missed, with an error in a change of 4.1% among films, against a bar of 3.5% and 19% for predicting no change", "least_change_taken_as_resolved": "7%"}, "dielectric constant κ": {"bar": "missed, with an error in a change of 37% (45% among films), against a bar of 15% and 90% for predicting no change", "least_change_taken_as_resolved": "57%"}, "mean bond length": {"bar": "missed, with an error in a change of 2.7% among films, against a bar of 2% and 22% for predicting no change", "least_change_taken_as_resolved": "4%"}, "mean coordination number": {"bar": "missed, with an error in a change of 13% (15% among films), against a bar of 10% and 69% for predicting no change", "least_change_taken_as_resolved": "17%"}}}, "atoms_in_the_cell": {"In": 28, "O": 57, "Zn": 15}, "density_g_per_cm3": 6.416, "youngs_modulus_gpa": 97.259, "mean_coordination": 5.116, "mean_bond_length_angstrom": 2.111, "formation_energy_ev_per_atom": -1.697, "static_dielectric_constant": 14.908, "refractive_index": 2.21, "bulk_modulus_gpa": 97.509, "shear_modulus_gpa": 36.461, "electronic_dielectric_constant": 4.488, "hse06_gap_between_levels_at_gamma_ev": 1.945, "failures": [], "structure_from_the_learned_potential": {"cubic_cell_side_angstrom": 11.0, "positions_angstrom": {"In": [[0.377, 8.513, 7.256], [7.577, 3.589, 2.396], [5.179, 8.957, 7.033], [2.466, 0.929, 6.579], [6.845, 9.069, 2.665], [7.887, 8.248, 5.585], [0.639, 6.349, 9.547], [10.537, 5.498, 6.419], [9.61, 6.698, 1.427], [2.984, 9.306, 9.387], [4.529, 6.767, 4.081], [5.427, 3.589, 5.18], [6.228, 6.467, 0.741], [2.982, 6.34, 7.063], [2.11, 6.919, 1.724], [10.244, 2.465, 5.201], [8.594, 0.477, 10.858], [3.618, 9.617, 1.585], [3.768, 1.106, 3.25], [10.015, 10.545, 5.043], [0.11, 0.743, 8.861], [3.255, 3.685, 8.829], [0.879, 3.623, 0.171], [4.163, 3.938, 1.801], [8.086, 10.636, 7.845], [6.437, 5.687, 8.163], [7.842, 2.782, 7.39], [6.076, 9.668, 10.342]], "O": [[1.588, 4.927, 8.125], [6.607, 1.982, 3.697], [8.494, 9.527, 4.009], [7.612, 2.153, 0.744], [10.334, 7.703, 10.77], [3.932, 5.942, 2.192], [5.97, 2.004, 6.547], [9.019, 4.728, 1.259], [1.095, 6.777, 5.992], [8.645, 1.187, 6.063], [7.479, 6.351, 9.973], [3.066, 0.061, 4.859], [2.01, 7.65, 8.46], [3.702, 10.66, 7.721], [4.636, 2.293, 9.476], [9.064, 3.84, 3.962], [4.906, 8.478, 9.036], [9.796, 3.64, 6.997], [3.724, 3.114, 3.828], [2.372, 0.422, 1.821], [7.025, 4.566, 6.398], [8.231, 9.473, 9.638], [6.205, 7.889, 4.29], [0.53, 2.987, 2.03], [3.104, 2.865, 6.783], [9.122, 1.254, 8.911], [0.403, 0.988, 6.721], [1.379, 5.67, 0.323], [10.436, 4.462, 9.839], [6.693, 10.156, 6.269], [0.843, 9.853, 8.965], [0.641, 9.18, 5.158], [4.053, 10.587, 10.712], [0.217, 6.458, 2.782], [1.314, 2.331, 9.367], [4.783, 1.954, 1.509], [0.604, 4.123, 4.952], [7.244, 10.439, 1.061], [3.726, 8.018, 5.906], [6.842, 7.525, 7.232], [7.287, 3.801, 9.108], [10.651, 0.203, 0.304], [9.279, 6.641, 5.12], [6.57, 0.386, 9.138], [2.964, 3.418, 0.119], [7.759, 7.324, 1.894], [10.15, 6.898, 8.087], [5.37, 8.334, 0.958], [10.67, 0.996, 3.796], [6.31, 4.865, 3.679], [3.907, 5.265, 5.424], [9.463, 9.41, 6.789], [2.982, 8.223, 3.161], [6.025, 4.422, 0.833], [4.397, 5.412, 8.375], [5.135, 10.48, 2.846], [2.081, 8.63, 0.405]], "Zn": [[0.192, 3.511, 8.299], [6.386, 0.947, 1.995], [6.873, 0.772, 5.155], [0.523, 1.019, 2.055], [0.106, 7.457, 4.404], [7.892, 5.297, 4.752], [5.103, 1.058, 8.07], [0.298, 9.406, 10.951], [6.207, 2.845, 10.491], [2.59, 9.221, 4.784], [10.773, 4.388, 3.084], [8.571, 4.564, 10.357], [8.789, 7.684, 9.342], [2.471, 3.889, 5.181], [3.561, 1.456, 0.038]]}}, "structure_relaxed_by_dft": {"cubic_cell_side_angstrom": 10.975, "positions_angstrom": {"In": [[0.381, 8.495, 7.234], [7.552, 3.575, 2.406], [5.174, 8.93, 7.022], [2.45, 0.937, 6.578], [6.835, 9.045, 2.669], [7.882, 8.228, 5.58], [0.625, 6.331, 9.521], [10.508, 5.494, 6.386], [9.576, 6.7, 1.417], [2.977, 9.276, 9.37], [4.52, 6.751, 4.073], [5.383, 3.588, 5.205], [6.189, 6.446, 0.749], [2.968, 6.321, 7.05], [2.109, 6.9, 1.71], [10.219, 2.469, 5.193], [8.581, 0.483, 10.826], [3.61, 9.592, 1.582], [3.791, 1.107, 3.253], [9.992, 10.524, 5.026], [0.11, 0.743, 8.851], [3.237, 3.668, 8.814], [0.881, 3.615, 0.176], [4.161, 3.925, 1.803], [8.075, 10.624, 7.818], [6.423, 5.674, 8.171], [7.825, 2.778, 7.384], [6.073, 9.639, 10.321]], "O": [[1.574, 4.906, 8.096], [6.578, 1.964, 3.679], [8.495, 9.493, 3.982], [7.633, 2.16, 0.74], [10.308, 7.683, 10.734], [3.939, 5.935, 2.174], [5.964, 1.993, 6.534], [9.028, 4.713, 1.301], [1.099, 6.771, 5.968], [8.626, 1.172, 6.048], [7.464, 6.334, 9.973], [3.03, 0.088, 4.845], [2.006, 7.626, 8.445], [3.676, 10.623, 7.701], [4.618, 2.279, 9.45], [9.018, 3.826, 3.979], [4.904, 8.448, 9.022], [9.754, 3.646, 6.981], [3.706, 3.111, 3.818], [2.385, 0.426, 1.811], [6.993, 4.564, 6.399], [8.24, 9.467, 9.613], [6.211, 7.848, 4.291], [0.546, 2.989, 2.041], [3.137, 2.862, 6.755], [9.1, 1.279, 8.883], [0.388, 1.02, 6.701], [1.415, 5.652, 0.297], [10.403, 4.443, 9.83], [6.685, 10.121, 6.247], [0.846, 9.833, 8.921], [0.646, 9.179, 5.143], [4.056, 10.553, 10.686], [0.219, 6.458, 2.755], [1.322, 2.331, 9.333], [4.792, 1.941, 1.497], [0.586, 4.126, 4.933], [7.245, 10.405, 1.058], [3.727, 7.995, 5.888], [6.85, 7.507, 7.241], [7.262, 3.79, 9.098], [10.643, 0.22, 0.281], [9.258, 6.634, 5.087], [6.554, 0.381, 9.112], [2.962, 3.401, 0.128], [7.726, 7.303, 1.888], [10.122, 6.88, 8.052], [5.349, 8.316, 0.963], [10.611, 1.005, 3.767], [6.266, 4.845, 3.676], [3.883, 5.253, 5.413], [9.447, 9.39, 6.772], [2.968, 8.201, 3.153], [6.028, 4.399, 0.839], [4.382, 5.393, 8.365], [5.129, 10.434, 2.868], [2.07, 8.614, 0.395]], "Zn": [[0.167, 3.497, 8.276], [6.39, 0.931, 1.983], [6.857, 0.764, 5.138], [0.543, 1.022, 2.056], [0.128, 7.454, 4.372], [7.849, 5.3, 4.748], [5.081, 1.05, 8.043], [0.287, 9.384, 10.915], [6.18, 2.818, 10.475], [2.596, 9.212, 4.777], [10.695, 4.391, 3.048], [8.544, 4.53, 10.365], [8.753, 7.664, 9.294], [2.443, 3.879, 5.161], [3.54, 1.437, 0.047]]}}, "run_times": ["r²SCAN response to a field in our DFT code, 4 runs (100 atoms): 31 to 34 s each on one H100."]}